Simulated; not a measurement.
{"kind": "the pinning of a ferroelectric domain wall by a point defect", "material": "HfO₂", "phase": "the polar orthorhombic phase (Pca2₁), with its long axis a, its polar and spacer layers of oxygen stacked along b, and its polar axis c. Its non-polar parent is taken as the cubic fluorite", "condition": "on its own relaxed lattice", "wall": "180° wall on (100), with the tetragonal pattern kept and the polar layers in register", "domains": "B is A under the operation (−a,b,−c) about a cation's site of the cubic fluorite. The tetragonal pattern is the oxygen columns' alternating shift along a.", "route": "As the wall moves, each oxygen stays within its own tetrahedron of cations.", "defect": "W in place of Hf, with a charge of +2", "site": "at (0, 0, 0) of the non-polar parent's cell", "method": "Plane-wave PAW DFT at 0 K, with no applied field and no zero-point energy, in our DFT code, whose builds are named with the runs below. The main method is r²SCAN+rVV10, on whose forces the structures were relaxed. The periodic cell has 192 sites and two walls, and is 42 Å long. Its vectors are held at the clean cell's, midway through a step. The defect repeats every 7.1 Å along the wall, one to 51 Å², and every energy is for that area. A uniform background balances its charge, with no correction. Its images make a charged sheet, whose field can attract a wall that is more polarisable than a domain. One wall was put at 6 places, 2.6 Å apart. At each, the defect began on its own site, wherever the switching had carried that, and its diffusion wasn't searched. Deep in a domain the defect lies 11.8 Å or more from either wall. Each time DFT relaxed it, the learned potential PET-MAD then relaxed 11 shaken copies, and DFT tried the lowest other forms that it found, and those from the wall's other places, if any. PET-MAD also relaxed up to 10 starts each time with one nearby oxygen moved by about 1 Å. DFT tried up to three low forms from those, and any like forms from the other places, short of a hop, which lowered none of the structures. A wall's stated distance leaves out any slide or lean of under a fifth of a step. At its lowest place, the host's moves and any empty site count from a clean cell whose wall lies only about there, which can shift them by 0.1 Å or more. A climbing elastic band joins each place to the next. It began on the clean wall's path, and on another too where PET-MAD found a lower one from other orders of the moving rows. The values in r²SCAN, PBEsol, LDA and HSE06 are single points on the main method's structures, stretched to each one's own lattice, which tend to agree better than separate relaxations would. Our DFT code's energies are on a shifted 2×2×1 k-mesh, at a cutoff of 540 eV (510 in HSE06). Its search for lower electronic states was on for each of those points, which were closed shells, without spin.", "numerical_checks": "For 55 cases in AlN, GaN and ZnO, a cell of 1.5 or 2 times the area, with longer columns, changed 54 bindings by 0.012 eV on average (7% of their mean size, and 0.15 eV at most, though some under 0.04 eV rose by half or more), and one by 0.22 eV, or 46% (GaN's N vacancy with a charge of +3, which took another form in the wider cell). But the barrier through the defect, less the clean wall's, fell in 46 of the 47 that have one, on average by about 100% of its mean size, and in nine enough to change its sign. For three defects in PbTiO₃, at 2.25 times the area, those two changes were 27% and 87%. For six at HfO₂'s Pbca wall, at twice the area, they were 7% and 104%, and for a charged vacancy the second changed sign. At another of HfO₂'s (010) walls three bindings fell by 8 to 38%, most for a charged vacancy that had held the wall partway through a step. So barriers, and such bindings, hold only for the cell that is named. Other walls of fluorites, and the niobates, hadn't been compared so. In 16 cases VASP's bindings on the same structures differed by 4% on average. Three times as many shaken copies changed none of 15 defects in AlN, HfO₂ and PbTiO₃ by over 1 meV, but shakes can miss a lower form altogether. Only fluorites can have had such starts, and the method says if they did. ", "series": ["The 180° wall on (100), with the tetragonal pattern kept and the polar layers in register, moving so that each oxygen stays within its own tetrahedron of cations, in HfO₂, on its own relaxed lattice, with a defect at (0, 0, 0) of the non-polar parent's cell, in a supercell of 192 sites, changing the defect", "The 180° wall on (100), with the tetragonal pattern kept and the polar layers in register, moving so that each oxygen stays within its own tetrahedron of cations, with W in place of a cation, with a charge of +2, at (0, 0, 0) of the non-polar parent's cell, in a supercell of 192 sites, changing the crystal"], "lab_check": "No measured wall energy, barrier or binding energy was found for HfO₂ or ZrO₂, so these values are unchecked. Of the first twelve 180° walls calculated in Hf₀.₅Zr₀.₅O₂, the main method's lowest is the one that is locally Pbca, which is the one that has been imaged (PMC8814215). That is a weak test, since earlier calculations agree. A preprint's line scans find more La at two of HfO₂'s walls than in the domains (arXiv:2603.15041), and our mark, set beforehand, was that La paired with a vacancy binds by over 0.05 eV at more than half of the walls. It does so at four of the six that were calculated, one of them by only 0.07 eV, and the other two give no binding, since the vacancy hops. That too is weak, as it tests only a sign, and our rule for telling a hop was settled after those runs.", "doubts": ["A free wall's step shifts one domain by 0.7 Å against the other. The fixed cell hinders that, which favours places midway through a step.", "Some of these results are doubtful; see the notes after them."], "frame": "The wall lies in the xy plane, with the domain A above it and B below, and a step moves it upwards, so that B grows. From the non-polar parent, A's cations are shifted against its anions towards +x, and B's towards −x, and at a 90° wall both towards +z as well. A row is a line of atoms along x.", "meanings": "The binding energy is how far the lowest of the wall's places lies below the defect deep in the domain that it prefers. It's about zero or negative for a defect that repels the wall. The highest climb is the largest rise from any place to a later one as the wall passes, where steps beyond those calculated are taken to have the clean barrier.", "binding_energy_eV": {"r²SCAN+rVV10": 0.098, "r²SCAN": 0.11, "PBEsol": 0.095, "LDA": 0.075, "HSE06": 0.118}, "energy_deep_in_B_less_that_deep_in_A_eV": {"r²SCAN+rVV10": -0.009, "r²SCAN": -0.009, "PBEsol": -0.007, "LDA": -0.007, "HSE06": -0.009}, "clean_wall's_barrier_eV": {"r²SCAN+rVV10": 0.308, "r²SCAN": 0.321, "PBEsol": 0.321, "LDA": 0.316, "HSE06": 0.337}, "barrier_of_the_step_through_the_defect_upwards_and_downwards_eV": {"r²SCAN+rVV10": [0.597, 0.604], "r²SCAN": [0.546, 0.552], "PBEsol": [0.581, 0.585], "LDA": [0.65, 0.653], "HSE06": [0.521, 0.528]}, "highest_climb_to_pass_the_defect_upwards_and_downwards_eV": {"r²SCAN+rVV10": [0.597, 0.604], "r²SCAN": [0.546, 0.552], "PBEsol": [0.581, 0.585], "LDA": [0.65, 0.653], "HSE06": [0.521, 0.528]}, "agreement": "The methods agree on the sign of the defect's binding energy to the wall, and span 36% of the largest value. The methods agree on the sign of the barrier of the step through the defect, as the mean of its two directions, less the clean wall's, and span 44% of the largest value. The methods agree on the sign of the highest climb to pass the defect, in the harder direction, less the clean wall's barrier, and span 43% of the largest value.", "as_the_wall_passes": {"states": ["defect deep in A", "wall 6.6 Å below the defect", "top of band 1", "wall 3.9 Å below the defect", "top of band 2", "wall 1.3 Å below the defect", "top of band 3", "wall 1.3 Å above the defect", "top of band 4", "wall 3.9 Å above the defect", "top of band 5", "wall 6.5 Å above the defect", "defect deep in B"], "energies_eV": {"r²SCAN+rVV10": [0.0, 0.012, 0.257, 0.027, 0.14, -0.1, 0.497, -0.106, 0.14, 0.031, 0.256, 0.007, -0.009], "r²SCAN": [0.0, 0.011, 0.267, 0.018, 0.146, -0.113, 0.433, -0.119, 0.145, 0.021, 0.265, 0.005, -0.009], "PBEsol": [0.0, 0.014, 0.272, 0.027, 0.159, -0.098, 0.483, -0.102, 0.158, 0.032, 0.272, 0.009, -0.007], "LDA": [0.0, 0.016, 0.272, 0.043, 0.166, -0.079, 0.571, -0.083, 0.166, 0.048, 0.273, 0.013, -0.007], "HSE06": [0.0, 0.009, 0.272, 0.008, 0.131, -0.119, 0.402, -0.127, 0.129, 0.009, 0.269, 0.001, -0.009]}}, "in_r²SCAN+rVV10": {"clean_wall_energy_mJ_per_m2": 276, "single_domain": {"lattice_Å": {"a": 5.231, "b": 5.018, "c": 5.043}, "change_of_polarisation_as_the_wall_passes_by_Berry_phases_µC_per_cm2": 108.0}, "deep_in_A": {"W in place of Hf": {"distances_to_the_nearest_counter_ions_Å": [1.83, 1.97, 1.97, 1.99, 2.01, 2.1, 2.16, 3.33], "Bader_charge": 3.15}, "furthest_move_of_a_host_atom": "O, by 0.19 Å"}, "deep_in_B": {"W in place of Hf": {"distances_to_the_nearest_counter_ions_Å": [1.83, 1.96, 1.97, 1.99, 2.01, 2.09, 2.17, 3.33], "Bader_charge": 3.15}, "furthest_move_of_a_host_atom": "O, by 0.19 Å"}, "at_the_lowest_of_the_wall's_places": {"W in place of Hf": {"distances_to_the_nearest_counter_ions_Å": [1.83, 1.94, 1.94, 1.98, 2.01, 2.16, 2.17, 3.09], "Bader_charge": 3.15}, "furthest_move_of_a_host_atom": "O, by 0.22 Å"}}, "from_the_last_filled_level_to_the_first_empty_one_on_the_k-mesh_deep_in_A_deep_in_B_and_at_the_lowest_place_eV": {"about": "The charged sheet bends the bands across this cell, which can narrow these by 1 eV or more, and in a squat cell its images can widen them. So they're neither the crystal's gap nor a lone defect's level.", "r²SCAN+rVV10": [1.48, 1.44, 1.23], "HSE06": [2.36, 2.31, 2.1], "with_the_walls_and_no_defect": {"r²SCAN+rVV10": 4.85, "HSE06": 6.02}}, "structure_in_r²SCAN+rVV10": {"about": "The atoms within 3.9 Å of the defect at the lowest of the wall's places, in Å from it.", "atoms": ["W 0.000 0.000 0.000", "O -0.956 -1.304 0.847", "O -1.163 1.276 -0.878", "O 1.559 -1.039 -0.501", "O 1.316 0.782 1.260", "O -0.637 -0.936 -1.660", "O -1.053 1.046 1.567", "O 1.258 1.292 -1.206", "O 1.562 -1.745 2.017", "Hf 2.491 2.272 0.313", "Hf -2.519 -0.035 -2.292", "Hf 2.530 -0.022 -2.323", "Hf -2.551 2.326 0.419", "Hf -2.151 -0.328 2.728", "O -3.311 -1.089 -0.583", "Hf 0.036 2.360 -2.642", "Hf 0.361 1.998 3.006", "Hf 2.492 -2.692 0.419", "Hf -2.552 -2.745 0.313", "Hf 0.039 -2.706 -2.631"]}, "notes_on_the_results": {"doubts": ["The clean barrier in this cell is 12% below that of the same wall in its narrowest cell, for equal areas."]}, "run_times": ["r²SCAN+rVV10 relaxation of the unit cell in our DFT code, with starts or steps proposed by the learned potential PET-MAD, and its Berry phases (12 atoms): 73 s on 8 vCPUs (AMD EPYC).", "r²SCAN+rVV10 relaxations and elastic bands of a clean wall in our DFT code, with starts or steps proposed by the learned potential PET-MAD (96 atoms): 3,454 s on 8 vCPUs (AMD EPYC).", "r²SCAN+rVV10 single points in our DFT code, with a search for lower electronic states (96 atoms): 697 s on 8 vCPUs (AMD EPYC).", "r²SCAN+rVV10 relaxations and elastic bands of the clean wall in the defect's cell, in our DFT code, with starts or steps proposed by the learned potential PET-MAD (192 atoms): 2,606 s on 32 vCPUs (AMD EPYC).", "r²SCAN+rVV10 relaxations of the defect with the wall at one place, in our DFT code, with starts or steps proposed by the learned potential PET-MAD, 8 runs (192 atoms): 482 to 1,093 s each on 16 vCPUs (AMD EPYC, Intel Xeon).", "r²SCAN+rVV10 relaxations in our DFT code, where the defect's forms at the wall's places differed, from each other's: 12 s on 16 vCPUs (Intel Xeon).", "a search by the learned potential PET-MAD for forms of the defect with one anion moved far, and r²SCAN+rVV10 relaxations in our DFT code of any low ones, 8 runs: 80 to 147 s each on 16 vCPUs (AMD EPYC, Intel Xeon).", "r²SCAN+rVV10 elastic bands of one step of the wall, in our DFT code, with starts or steps proposed by the learned potential PET-MAD, 5 runs (192 atoms): 1,467 to 5,538 s each on 16 vCPUs (AMD EPYC, Intel Xeon).", "r²SCAN+rVV10 single points in our DFT code, with a search for lower electronic states, 2 runs (192 atoms): 1,169 to 4,898 s each on 16 vCPUs (AMD EPYC, AMD EPYC 9755).", "r²SCAN relaxation of the unit cell in our DFT code, with starts or steps proposed by the learned potential PET-MAD, and its Berry phases (12 atoms): 61 s on 8 vCPUs (AMD EPYC).", "r²SCAN single points in our DFT code, with a search for lower electronic states, 2 runs (192 atoms): 1,146 to 3,147 s each on 16 vCPUs (AMD EPYC, Intel Xeon).", "PBEsol relaxation of the unit cell in our DFT code, with starts or steps proposed by the learned potential PET-MAD, and its Berry phases (12 atoms): 63 s on 8 vCPUs (AMD EPYC).", "PBEsol single points in our DFT code, with a search for lower electronic states, 2 runs (192 atoms): 296 to 875 s each on 16 vCPUs (AMD EPYC, Intel Xeon).", "LDA relaxation of the unit cell in our DFT code, with starts or steps proposed by the learned potential PET-MAD, and its Berry phases (12 atoms): 55 s on 8 vCPUs (AMD EPYC).", "LDA single points in our DFT code, with a search for lower electronic states, 2 runs (192 atoms): 282 to 1,363 s each on 16 vCPUs (AMD EPYC).", "HSE06 relaxation of the unit cell in our DFT code, with starts or steps proposed by the learned potential PET-MAD (12 atoms): 63 s on 8 vCPUs (AMD EPYC).", "HSE06 single points in our DFT code, with a search for lower electronic states, 2 runs (192 atoms): 195 to 374 s each on one H100."]}